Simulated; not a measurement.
{"formula": "La2C", "space_group": "Fd-3m", "property": "electric field gradients and quadrupole couplings", "method": {"name": "r²SCAN", "program": "dft", "known_error": "In our tests on 74 crystals, none a known magnet or with a U, 83 quadrupole couplings lay typically 10% from the measured ones, but small ones can be far off, and in four salts with nearly degenerate d orbitals Fe's Mössbauer splittings were mostly 1.6 to 3 times too large."}, "notes": ["The gradients are for atoms at rest. Vzz is the tensor's principal value of largest size. A coupling is the size of eQVzz/h, for the isotope's tabulated quadrupole moment Q (Stone, IAEA, INDC(NDS)-0833, 2021).", "The remaining notes are on the crystal's structure and ground state.", "r²SCAN can give a metal moments that are too large, or that the real one lacks, and can choose the wrong order."], "caution": "Some of these results are doubtful; see the notes after them.", "structure": {"origin_choice": 2, "cell": {"a": 10.981}, "sites": [["La", "32e", 0.2406, 0.2406, 0.2406], ["C", "16c", 0, 0, 0]], "relaxed_in": "r²SCAN", "starting_structure": "a calculated one from the Alexandria database"}, "values": {"sites": {"La": {"Vzz_1e21_V_per_m2": 4.6, "asymmetry": 0.0, "Vzz_axis": "along ⟨111⟩", "isotope": "139La", "quadrupole_coupling_size_MHz": 22.9, "highest_NQR_line_MHz": 4.91}, "C": {"Vzz_1e21_V_per_m2": 0.19, "asymmetry": 0.0}}}, "ground_state": {"method": "r²SCAN", "program": "dft", "energy_above_hull_meV_per_atom": 49, "magnetic_order": "ferromagnetic", "kind_of_order_is_decided_in_this_method": false}, "notes_on_the_results": {"notes": ["Among the atoms of La, Vzz lies along 4 different directions.", "At C, a coarser mesh of k-points may change the gradient by up to a quarter, or by 0.04 × 10²¹ V/m² where it is small.", "The gradients are those of the magnetic state, whose order, uneven filling of the orbitals or slight distortion can give a site a gradient or an asymmetry that the structure's symmetry forbids. Where it makes a site's atoms differ, the largest is given. Vzz runs from +2.20 to +4.60 at La. An NQR line leaves out the hyperfine field of that order, which would split it.", "The remaining notes are on the crystal's structure and ground state.", "The crystal lies 49 meV per atom above another structure of this formula, one built by analogy with a form of Sm₂C, in space group R-3m.", "The magnetic order is undecided, since a rougher run with opposed spins, which are slight within the atomic spheres, ended near or below parallel spins and wasn't followed up.", "A distortion to a lower symmetry shifts atoms by up to 0.02 Å, which is averaged out in the structure that is given."]}, "run_times": {"this_property": ["r²SCAN single point with electric field gradients (12 atoms, 8×8×8 k-mesh, spin-polarised): 3.6 min on 16 vCPUs (Intel Xeon).", "r²SCAN single point with electric field gradients (12 atoms, 7×7×7 k-mesh, spin-polarised): 8.4 min on 4 vCPUs (Intel Xeon).", "Together these used 91 vCPU-minutes."]}}